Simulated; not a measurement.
{"formula": "Nb2C", "space_group": "Pnma", "property": "dilute substitutional solute", "of": {"solute": "Si"}, "method": {"name": "r²SCAN supercell, relaxed in a fixed cell and corrected for its strain", "program": "dft", "known_error": "In pure non-magnetic metals, plain r²SCAN missed 22 measured heats of solution by 0.13 eV on average and up to 0.5, 32 changes of volume by 0.6 Å³ and up to 3.8, with transition metals' the worst, and 18 bindings with a vacancy by 0.07 eV and up to 0.2, and all three heats at saturation were 0.3 to 0.7 eV too high; no compound was checked."}, "notes": ["One atom of Si took the place of one of C or Nb in a supercell of 72 atoms that repeats every 10.0 Å, and the atoms were relaxed in the fixed cell. Each of three unlike sites was calculated.", "An element's sites are numbered in the order in which the structure lists them."], "structure": {"cell": {"a": 10.973, "b": 3.093, "c": 4.976}, "sites": [["Nb", "4c", 0.0461, 0.25, 0.246], ["Nb", "4c", 0.2033, 0.25, 0.7348], ["C", "4c", 0.3757, 0.25, 0.4902]], "relaxed_in": "r²SCAN", "starting_structure": "a calculated one from the Materials Project"}, "values": {"replaces": "C", "heat_of_solution_from_its_element_eV": 1.23, "chemical_potential_of_the_replaced_atom_for_that_heat_from_its_element_eV": -1.77, "heat_of_solution_at_saturation_eV": 3.2, "change_of_volume_Å3_per_solute_atom": 11.4}, "ground_state": {"method": "r²SCAN", "program": "dft", "energy_above_hull_meV_per_atom": 0, "magnetic_order": "none"}, "notes_on_the_results": {"notes": ["Its heat of solution on C is 1.23 eV, counted from Si (space group Fd-3m). That is for the growth of the host that favours the solute most, with a chemical potential, counted from the element at 0 K, of −1.77 eV for C, in equilibrium with elemental Nb. The heat would be 2.40 eV on Nb1 and 2.41 eV on Nb2, in the growth that favours each. So those differences needn't be site preferences. The Si prefers the site of C to that of Nb1 by 1.47 eV where the host is grown poorest in C, and the site of C to that of Nb1 by 0.59 eV where it is poorest in Nb. At saturation the heat on C is 3.20 eV, with chemical potentials, counted from the elements at 0 K, of −1.97 eV for Si and −1.77 eV for C, in equilibrium with elemental Nb and solid Nb₅Si₃ from the Materials Project. The higher the heat at saturation, the less dissolves.", "With the Si on C, relaxing moves the nearest atoms: 6 Nb by 0.14 to 0.24 Å outwards. The Si ends 0.12 Å off the site, and as nearest neighbours has 6 Nb at 2.36 to 2.41 Å. By the cell's stress and the host's bulk modulus, each atom of Si would swell the crystal by 11.4 Å³, or 81% of a mean atom's volume. For the fixed cell's strain, 0.07 eV has been taken off its energy there. For a large misfit, larger cells changed the heats by up to 0.2 eV in our three tests, and may change them by more. This state has no moments, and no run started with one on the solute.", "On Nb1 the Si would change the volume by −4.5 Å³, and has 3 C at 2.14 to 2.48 Å. On Nb2 it would change the volume by −3.7 Å³, and has 3 C at 2.06 to 2.59 Å.", "No site between the atoms was calculated. Each cell was relaxed again after the Si had been pushed 0.3 Å off its place, so that no symmetry could hold it. That gained no more than 0.02 eV. A lower form may still have been missed. Zero-point motion and the entropy of vibrations are left out."]}, "run_times": {"this_property": ["Choice of a supercell: 2 s on 16 vCPUs (Intel Xeon).", "r²SCAN single point, 9 runs: from 10 s (12 atoms, 864 k-points) to 3.1 min (72 atoms, 144 k-points) on 16 vCPUs (AMD EPYC), summing to 14 min.", "r²SCAN relaxation in a fixed cell, 9 runs (72 atoms, 3×3×3 k-mesh): from 52 s (4 steps) to 2.0 min (6 steps) on 16 vCPUs (AMD EPYC), summing to 13 min.", "Together these used 7.3 vCPU-hours.", "Its runs, timed or not, include those on the perfect crystal, but not any shared ones behind its elements' energies and its competing phases."]}}